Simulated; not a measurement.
{"formula": "Ba3SrZn2W2O12", "space_group": "R3m", "property": "second-order optical susceptibility", "method": {"name": "r²SCAN perturbation theory to third order, for the electrons at low frequency with the ions held", "program": "The DFT code, with our own scripts for the figures over directions", "known_error": "In our tests on 17 crystals with gaps over 1.5 eV in r²SCAN, a main entry was typically 15% from the one measured with infrared light and at worst 3 times it, in NaNO₂, and small entries were far rougher."}, "notes": ["The response has local fields but no excitons, and keeps r²SCAN's own gap, which is about 3.5 eV on its k-mesh, though a mesh can miss the band edges.", "d is half of χ⁽²⁾, in Voigt's notation with x along a and z along c. Symmetry, and Kleinman's at low frequency, gives the entries that aren't listed, and all change sign in the inverted crystal.", "A powder's d is Kurtz and Perry's root mean square over orientations, which ignores phase matching. The largest d is a size, without its sign.", "Miller's ratio is the powder's d over the cube of the mean linear susceptibility.", "r²SCAN can make the gap of an oxide of Zn far too narrow and the electrons' response too large, as in our tests it made ZnO's d₃₃ three times what Zu et al. (arXiv:2304.14532) measured.", "The values leave out spin–orbit coupling.", "The remaining notes are on the crystal's structure and ground state.", "In a wide-gap oxide of Ti, V, Nb, Ta, Mo or W, the gap in r²SCAN is typically 0 to 15% below the measured edge of absorption, by our tests."], "structure": {"cell": {"a": 5.716, "c": 27.984}, "sites": [["Ba", "3a", 0, 0, 0], ["Ba", "3a", 0, 0, 0.2499], ["Ba", "3a", 0, 0, 0.4997], ["Sr", "3a", 0, 0, 0.7498], ["Zn", "3a", 0, 0, 0.1246], ["Zn", "3a", 0, 0, 0.6251], ["W", "3a", 0, 0, 0.3756], ["W", "3a", 0, 0, 0.8739], ["O", "9b", 0.1576, 0.8424, 0.8339], ["O", "9b", 0.1599, 0.8401, 0.3362], ["O", "9b", 0.1745, 0.8255, 0.0816], ["O", "9b", 0.1748, 0.8252, 0.5806]], "relaxed_in": "r²SCAN", "starting_structure": "a calculated one from the Materials Project"}, "values": {"powder_d_pm_per_V": 0.17, "largest_d_with_pump_and_harmonic_polarised_alike_pm_per_V": 0.25, "light_polarised_for_that_d": "along c", "d_pm_per_V": {"d33": -0.25, "d22": 0.18, "d31": 0.07}, "refractive_indices_for_light_polarised": {"across c": 2.126, "along c": 2.125}, "miller_ratio_pm_per_V": 0.004}, "ground_state": {"method": "r²SCAN", "program": "dft", "energy_above_hull_meV_per_atom": 6, "magnetic_order": "none"}, "run_times": {"this_property": ["r²SCAN DFPT Raman tensors and χ⁽²⁾ with their ground state (20 atoms, 3×3×3 k-mesh, 4×4×4 k-mesh for the density and further k-points of its own for the field's response): 3.6 min on 16 vCPUs (Intel Xeon)."]}}